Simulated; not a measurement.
{"material": "amorphous Co₅₃Fe₂₇Hf₁₄Si₆", "nominal_atomic_percent": {"Co": 53.0, "Fe": 27.0, "Hf": 14.0, "Si": 6.0}, "how_its_cells_were_made": "The learned potential PET-OMat-S 1.0 cooled 4 melts of about 100 atoms (starting temperature 2000 to 2400 K) at 22 to 27 K/ps, with its pressure corrected to DFT's, to 45% of their starting temperature, and then to 300 K in a few ps. VASP, in r²SCAN at one k-point, with collinear spin from a ferromagnetic start, then relaxed each glass's atoms and volume at 0 K. So fast a quench leaves more disorder than a real glass has, and the composition may really crystallise or unmix.", "cell": "Number 3 of 4. One cell's values scatter about the glass's.", "atoms_in_the_cell": {"Co": 52, "Fe": 27, "Hf": 14, "Si": 6}, "structure": {"method": "A learned potential's quench, relaxed in r²SCAN by VASP.", "cubic_cell_side_angstrom": 10.769, "positions_angstrom": {"Co": [[8.46, 3.85, 4.18], [6.63, 2.27, 4.24], [5.95, 5.85, 9.03], [10.18, 1.52, 0.69], [1.74, 1.61, 10.0], [0.94, 5.9, 5.41], [1.92, 0.61, 7.87], [10.32, 6.82, 2.0], [10.46, 2.1, 7.55], [5.45, 9.22, 3.25], [2.19, 3.8, 6.0], [6.06, 6.87, 2.4], [4.55, 3.32, 4.73], [3.37, 8.52, 10.48], [8.51, 3.22, 7.02], [5.05, 6.92, 0.22], [4.19, 0.07, 1.93], [10.73, 9.25, 8.17], [10.74, 3.28, 9.76], [8.66, 0.3, 7.19], [9.54, 0.14, 2.4], [1.57, 9.78, 9.83], [1.36, 2.89, 1.27], [8.13, 2.07, 2.25], [4.45, 0.01, 7.43], [4.84, 0.6, 4.53], [8.32, 9.5, 8.92], [6.03, 5.22, 4.61], [5.79, 1.2, 0.25], [1.51, 7.94, 1.16], [1.39, 7.29, 9.26], [7.03, 10.41, 4.83], [6.71, 4.87, 6.81], [2.68, 7.71, 5.49], [8.99, 8.55, 6.6], [6.63, 4.18, 2.59], [2.36, 4.09, 10.08], [9.53, 7.12, 8.73], [0.1, 10.61, 6.42], [6.3, 3.2, 8.98], [0.65, 0.14, 4.01], [3.81, 6.54, 8.99], [8.8, 6.54, 0.44], [4.12, 2.07, 8.96], [4.45, 7.27, 4.09], [0.69, 8.69, 5.25], [3.53, 2.17, 0.68], [10.36, 5.11, 3.64], [4.71, 9.2, 5.64], [1.91, 3.0, 8.06], [2.54, 10.55, 5.59], [1.8, 4.2, 3.76]], "Fe": [[6.69, 0.29, 2.56], [2.37, 5.99, 7.34], [5.28, 8.57, 8.89], [0.02, 2.47, 3.12], [4.89, 6.95, 6.77], [6.24, 0.08, 9.08], [1.2, 5.13, 1.71], [5.24, 2.31, 2.35], [4.7, 4.17, 10.57], [1.84, 6.88, 3.37], [10.54, 0.46, 9.35], [3.79, 10.75, 9.93], [3.53, 5.47, 5.08], [0.17, 8.96, 2.83], [7.94, 10.62, 0.37], [8.14, 5.98, 3.07], [9.22, 9.69, 4.56], [2.75, 6.19, 0.24], [0.24, 4.86, 7.94], [5.64, 9.41, 0.66], [6.8, 5.5, 0.56], [2.85, 9.47, 3.6], [7.26, 7.87, 10.23], [1.13, 1.79, 5.65], [7.3, 7.21, 7.77], [6.67, 9.59, 7.01], [0.13, 5.77, 10.4]], "Hf": [[6.31, 1.78, 6.75], [8.03, 8.63, 2.25], [6.96, 7.68, 4.98], [10.13, 8.8, 10.76], [2.77, 8.84, 7.72], [3.98, 4.9, 2.39], [1.55, 0.05, 1.34], [8.41, 4.89, 9.13], [9.39, 4.12, 1.29], [8.97, 5.75, 6.15], [9.09, 1.48, 4.95], [8.38, 1.83, 9.38], [2.79, 1.82, 3.49], [4.34, 4.24, 7.56]], "Si": [[10.61, 3.73, 5.58], [9.81, 7.37, 4.21], [3.51, 1.82, 6.34], [0.37, 7.29, 7.12], [6.91, 3.16, 0.52], [3.84, 7.93, 1.94]]}}, "density": {"method": "The volume that VASP's r²SCAN gave after the learned potential's quench.", "known_error": "Against 31 measured amorphous metals it was 3% high on average, and its root-mean-square error in a change was 9%.", "g_per_cm3": 9.63}}